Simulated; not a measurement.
{"material": "amorphous SiO₂/largely crystalline HfO₂ with an oxide layer of 75% La and 25% Li", "family": "dipole layers between amorphous silica and largely crystalline hafnia", "design": {"dopant": "La", "codopant": "Li", "share": 25}, "added_cations_1e14_per_cm2": {"La": 5.44, "Li": 1.81}, "method": "Learned potentials made this structure. NEP89 quenched the two films, and PET-MAD relaxed them, and then, with every mass set to 25 u, melted the middle of the stack at 5000 K, held it at 3200 K for 4.5 ps, cooled it to 1400 K in 9 ps and then to 100 K, and relaxed it. r²SCAN at 500 eV (PAW, Γ point, dipole correction) then relaxed it for up to 12 steps, towards 0.12 eV/Å. Atoms tagged 0 stayed where the potentials put them, and those tagged 2 moved as one body. The undoped stacks' and crystalline oxides' values were calculated beforehand in the DFT code, with the same PAW files. A threshold shift is the vacuum step of a blank, which is the same stack with a layer of HfO₂, less this stack's.", "check_against_measurements": "This method missed its check: for six elements, differences between mean shifts were 0.32 V off, where 0.25 was allowed and predicting no change gives 0.44. That supports a large change's direction, and not its size. The other quantities are unchecked. No measured shift was compared for Li.", "limits": "There is no silicon channel, gate metal or fixed charge, and the layer was put at the interface by hand. The potentials have no explicit long-range electrostatics. PET-MAD's energies favour large dipoles more than r²SCAN's do, so it probably exaggerates differences between layers. The slab's free faces can set its gap. The melt's height is fixed by an assumed volume for each oxide, which the added thickness mostly repeats.", "note": "This is one small glass. Its step scatters from glass to glass by 0.6 to 1.2 V, depending on the layer, so only the mean of many is a prediction. A state's shares are as the DFT code divides it among the atoms, and another division would give other shares.", "zero_of_the_shifts": "The blank only adds HfO₂ to HfO₂, which should shift nothing, yet its vacuum step lies 0.26 ± 0.05 V from that of the stack with no layer, for an unknown cause. So the zero of these shifts is unsure by about that much, and those from the blank were mostly more negative than the measured ones.", "threshold_shift_of_all_cells_V": {"mean": -0.738, "standard_error": 0.068, "cells": 127, "mean_from_the_stack_with_no_layer": -0.471}, "r2SCAN": {"vacuum_step_hafnia_less_silica_eV": -1.614, "slab_gap_eV": 4.101, "highest_filled_state_shares": {"Si": 0.01, "O": 0.87, "Hf": 0.01, "La": 0.11, "Li": 0.0}, "lowest_empty_state_shares": {"Si": 0.0, "O": 0.39, "Hf": 0.6, "La": 0.0, "Li": 0.0}, "threshold_shift_V": -0.691, "largest_force_left_eV_per_angstrom": 0.112, "dopants": {"La": {"effective_coordination_number": 5.32, "oxygen_bond_angstrom": 2.421, "share_of_its_oxygens_on_Si": 0.71, "share_of_its_oxygens_on_Hf": 0.29}, "Li": {"effective_coordination_number": 3.25, "oxygen_bond_angstrom": 1.988, "share_of_its_oxygens_on_Si": 0.57, "share_of_its_oxygens_on_Hf": 0.57}}, "Si_O_Si_bridges": 41, "oxygens_on_one_Si": 14, "O_O_bonds": 0}, "structure_from_the_learned_potentials": {"cell_angstrom": [10.5, 10.5, 29.0], "elements": "Si O Si Si Si O O Si O O Si O O O O O Si O Si O O O O Si O Si Si O O O O Si O O O Si Si Si O O O Si Si Si Si O Si O O O O O O Si O O Si O O O O O O O O O Si O O Si O O Hf Hf O O O O Hf O Hf O O O O O O O Hf O O O O Hf Hf O O O Hf Hf O O Hf Hf O O O Hf O O O O O O O Hf Hf O Hf O O O O O O O O Hf O Hf O Hf Hf O O Hf O Hf O Hf O Hf Hf O O O La La O Li O O O La La O La Li O La O O", "tags": "000101000001100001110101011000110100001110110110101011000011010011101011212221211122111211212222122122212211221122212211112211121211211221221111111111111111111111", "positions_angstrom": [[4.517, 4.554, 6.155], [3.075, 4.313, 6.848], [4.161, 9.939, 6.172], [6.836, 8.052, 11.69], [8.043, 7.101, 6.238], [4.207, 0.411, 10.23], [4.951, 3.144, 5.498], [3.866, 0.668, 8.653], [1.1, 3.578, 8.515], [8.564, 9.489, 8.604], [5.426, 1.963, 6.516], [9.472, 0.25, 10.903], [0.465, 2.139, 12.134], [9.339, 2.092, 8.243], [1.422, 2.11, 6.408], [8.844, 5.83, 5.641], [1.598, 0.598, 6.988], [6.722, 8.577, 13.198], [3.399, 1.257, 15.948], [8.216, 8.493, 10.986], [9.036, 8.365, 6.3], [6.277, 3.935, 11.109], [6.899, 2.22, 7.081], [6.923, 3.193, 12.414], [2.257, 0.732, 8.467], [5.736, 5.462, 11.074], [9.242, 9.344, 10.102], [7.51, 6.721, 7.735], [4.508, 1.939, 7.869], [8.569, 0.456, 6.346], [2.378, 5.786, 13.725], [1.401, 8.744, 11.288], [5.689, 4.797, 7.262], [1.092, 7.692, 12.458], [2.621, 10.382, 5.953], [6.006, 6.187, 8.034], [9.541, 4.578, 6.357], [8.461, 1.982, 6.862], [2.896, 8.63, 10.666], [5.591, 5.958, 9.553], [0.23, 8.642, 10.143], [9.264, 9.726, 7.136], [1.538, 7.188, 13.962], [3.921, 5.334, 13.458], [1.624, 3.633, 6.962], [4.688, 0.97, 14.965], [10.441, 0.588, 12.187], [5.227, 0.574, 5.7], [4.334, 5.605, 11.877], [0.638, 4.596, 6.098], [9.971, 4.399, 13.104], [5.017, 7.252, 7.313], [1.337, 10.261, 11.942], [4.249, 9.452, 11.083], [9.304, 4.631, 7.99], [4.519, 5.859, 5.164], [5.155, 7.275, 5.687], [0.322, 10.137, 7.181], [5.599, 8.627, 10.768], [4.22, 9.863, 12.635], [6.736, 7.377, 5.303], [5.994, 1.94, 12.864], [4.384, 8.617, 5.266], [4.37, 9.854, 7.812], [7.098, 4.241, 13.621], [9.844, 3.77, 10.421], [9.807, 3.319, 11.977], [8.979, 3.137, 5.84], [4.864, 6.185, 14.457], [10.008, 3.449, 8.875], [3.632, 2.763, 16.554], [8.375, 2.512, 12.098], [3.657, 2.974, 22.316], [1.91, 6.663, 19.628], [8.9, 1.563, 21.83], [3.659, 1.602, 23.79], [1.91, 4.092, 22.014], [5.708, 10.255, 18.766], [0.158, 2.977, 22.311], [7.201, 2.409, 20.144], [5.337, 1.465, 19.684], [8.948, 5.217, 18.226], [5.406, 1.563, 21.83], [3.655, 6.861, 23.761], [0.13, 2.764, 20.213], [5.294, 5.074, 18.113], [3.715, 7.994, 20.162], [1.912, 9.348, 22.002], [5.372, 6.51, 19.64], [3.461, 0.29, 19.729], [7.158, 4.422, 23.834], [0.273, 5.502, 19.843], [3.654, 4.419, 23.836], [0.161, 8.232, 22.282], [5.406, 5.57, 23.4], [8.906, 4.089, 22.019], [6.794, 9.278, 16.046], [3.663, 9.658, 23.82], [8.91, 0.307, 23.408], [10.412, 9.201, 18.328], [5.405, 4.09, 22.024], [0.16, 4.422, 23.829], [7.16, 8.228, 22.286], [3.59, 3.984, 18.327], [0.157, 6.862, 23.754], [5.403, 6.817, 21.808], [3.691, 2.792, 20.069], [8.883, 6.606, 19.683], [5.415, 9.346, 22.005], [1.91, 6.821, 21.804], [3.299, 10.422, 16.901], [0.32, 6.76, 14.915], [7.155, 1.604, 23.791], [0.162, 9.659, 23.82], [0.159, 1.603, 23.781], [9.034, 1.445, 19.707], [3.662, 8.229, 22.284], [7.155, 6.862, 23.762], [7.215, 4.038, 18.334], [3.57, 5.478, 19.884], [2.51, 8.279, 14.668], [8.502, 10.321, 18.668], [8.902, 6.818, 21.805], [7.164, 9.658, 23.825], [7.104, 5.378, 19.902], [7.312, 4.496, 16.421], [7.121, 7.925, 20.007], [1.909, 5.57, 23.393], [1.894, 8.289, 18.268], [7.155, 2.975, 22.317], [0.044, 4.071, 16.249], [7.096, 8.978, 17.968], [8.907, 5.569, 23.395], [0.06, 7.988, 20.134], [5.236, 7.837, 17.986], [5.412, 0.307, 23.409], [1.913, 1.565, 21.828], [0.168, 4.106, 18.302], [8.91, 9.347, 22.003], [1.913, 0.308, 23.406], [9.035, 2.656, 18.14], [1.857, 1.51, 19.779], [3.782, 9.226, 18.508], [7.959, 1.849, 15.362], [8.894, 7.852, 17.99], [0.2, 10.175, 16.676], [8.928, 5.34, 14.917], [10.223, 1.73, 15.735], [9.756, 0.307, 13.605], [1.418, 5.349, 15.88], [1.728, 2.672, 18.21], [2.0, 5.276, 17.892], [3.988, 3.735, 13.703], [7.403, 0.247, 14.012], [3.495, 1.596, 12.9], [2.12, 1.23, 14.927], [4.859, 8.449, 14.765], [1.728, 9.637, 15.722], [6.84, 6.44, 11.732], [5.823, 3.225, 15.343], [0.338, 0.247, 19.595], [5.643, 2.6, 18.119]]}, "structure_after_r2SCAN": {"cell_angstrom": [10.5, 10.5, 29.0], "elements": "Si O Si Si Si O O Si O O Si O O O O O Si O Si O O O O Si O Si Si O O O O Si O O O Si Si Si O O O Si Si Si Si O Si O O O O O O Si O O Si O O O O O O O O O Si O O Si O O Hf Hf O O O O Hf O Hf O O O O O O O Hf O O O O Hf Hf O O O Hf Hf O O Hf Hf O O O Hf O O O O O O O Hf Hf O Hf O O O O O O O O Hf O Hf O Hf Hf O O Hf O Hf O Hf O Hf Hf O O O La La O Li O O O La La O La Li O La O O", "tags": "000101000001100001110101011000110100001110110110101011000011010011101011212221211122111211212222122122212211221122212211112211121211211221221111111111111111111111", "positions_angstrom": [[4.517, 4.554, 6.155], [3.075, 4.313, 6.848], [4.161, 9.939, 6.172], [6.823, 8.024, 11.686], [8.043, 7.101, 6.238], [4.205, 0.421, 10.234], [4.951, 3.144, 5.498], [3.866, 0.668, 8.653], [1.1, 3.578, 8.515], [8.564, 9.489, 8.604], [5.426, 1.963, 6.516], [9.408, 0.282, 10.833], [0.318, 2.16, 12.097], [9.339, 2.092, 8.243], [1.422, 2.11, 6.408], [8.844, 5.83, 5.641], [1.598, 0.598, 6.988], [6.664, 8.444, 13.226], [3.043, 1.568, 15.806], [8.217, 8.512, 11.032], [9.036, 8.365, 6.3], [6.052, 3.948, 11.007], [6.899, 2.22, 7.081], [6.738, 3.196, 12.287], [2.257, 0.732, 8.467], [5.63, 5.51, 11.037], [9.215, 9.348, 10.091], [7.51, 6.721, 7.735], [4.508, 1.939, 7.869], [8.569, 0.456, 6.346], [2.229, 5.919, 13.681], [1.365, 8.81, 11.218], [5.689, 4.797, 7.262], [0.989, 7.76, 12.361], [2.621, 10.382, 5.953], [6.006, 6.187, 8.034], [9.541, 4.578, 6.357], [8.461, 1.982, 6.862], [2.88, 8.675, 10.654], [5.494, 6.018, 9.524], [0.217, 8.694, 10.062], [9.264, 9.726, 7.136], [1.375, 7.32, 13.889], [3.738, 5.382, 13.372], [1.624, 3.633, 6.962], [4.349, 1.193, 14.888], [10.328, 0.604, 12.145], [5.227, 0.574, 5.7], [4.256, 5.8, 11.856], [0.638, 4.596, 6.098], [9.778, 4.329, 13.144], [5.017, 7.252, 7.313], [1.26, 10.318, 11.903], [4.247, 9.464, 11.09], [9.304, 4.631, 7.99], [4.519, 5.859, 5.164], [5.155, 7.275, 5.687], [0.322, 10.137, 7.181], [5.601, 8.644, 10.768], [4.214, 9.863, 12.645], [6.736, 7.377, 5.303], [5.822, 1.946, 12.75], [4.384, 8.617, 5.266], [4.37, 9.854, 7.812], [6.901, 4.281, 13.461], [9.82, 3.832, 10.407], [9.655, 3.328, 11.935], [8.979, 3.137, 5.84], [4.692, 6.08, 14.481], [10.008, 3.449, 8.875], [3.276, 3.096, 16.361], [8.203, 2.559, 11.935], [3.292, 3.316, 22.135], [1.55, 7.002, 19.444], [8.535, 1.905, 21.65], [3.294, 1.944, 23.609], [1.545, 4.434, 21.833], [5.346, 10.589, 18.605], [-0.207, 3.319, 22.13], [6.839, 2.764, 19.97], [4.98, 1.81, 19.498], [8.587, 5.538, 18.079], [5.041, 1.905, 21.649], [3.29, 7.203, 23.58], [-0.222, 3.103, 20.037], [4.95, 5.394, 17.943], [3.357, 8.323, 19.992], [1.547, 9.69, 21.821], [5.001, 6.836, 19.459], [3.115, 0.622, 19.61], [6.793, 4.764, 23.653], [-0.087, 5.845, 19.677], [3.289, 4.761, 23.655], [-0.204, 8.574, 22.101], [5.041, 5.912, 23.219], [8.541, 4.431, 21.838], [6.476, 9.47, 15.914], [3.298, 10.0, 23.639], [8.545, 0.649, 23.227], [10.065, 9.536, 18.148], [5.04, 4.432, 21.843], [-0.205, 4.764, 23.648], [6.795, 8.57, 22.105], [3.223, 4.324, 18.119], [-0.208, 7.204, 23.573], [5.038, 7.159, 21.627], [3.34, 3.14, 19.865], [8.535, 6.939, 19.511], [5.05, 9.688, 21.824], [1.545, 7.163, 21.623], [2.867, 10.825, 16.851], [0.097, 6.915, 14.762], [6.79, 1.946, 23.61], [-0.203, 10.001, 23.639], [-0.206, 1.945, 23.6], [8.68, 1.776, 19.528], [3.297, 8.571, 22.103], [6.79, 7.204, 23.582], [6.862, 4.365, 18.174], [3.206, 5.81, 19.695], [2.316, 8.428, 14.615], [8.144, 10.647, 18.513], [8.537, 7.16, 21.624], [6.799, 10.001, 23.644], [6.74, 5.731, 19.735], [7.017, 4.738, 16.252], [6.745, 8.274, 19.829], [1.544, 5.912, 23.212], [1.539, 8.624, 18.112], [6.79, 3.318, 22.136], [-0.33, 4.349, 16.115], [6.748, 9.3, 17.862], [8.542, 5.912, 23.214], [-0.299, 8.33, 19.968], [4.858, 8.165, 17.795], [5.048, 0.65, 23.228], [1.548, 1.907, 21.648], [-0.201, 4.422, 18.15], [8.545, 9.689, 21.822], [1.548, 0.65, 23.225], [8.676, 2.974, 17.98], [1.512, 1.838, 19.594], [3.42, 9.578, 18.359], [7.684, 1.932, 15.185], [8.544, 8.177, 17.836], [-0.135, 10.46, 16.489], [8.616, 5.568, 14.712], [9.935, 2.032, 15.508], [9.576, 0.325, 13.521], [1.093, 5.514, 15.733], [1.375, 3.0, 18.03], [1.633, 5.603, 17.716], [3.752, 3.776, 13.457], [7.192, 0.259, 13.886], [3.303, 1.607, 12.766], [1.804, 1.47, 14.745], [4.688, 8.36, 14.766], [1.408, 9.911, 15.504], [6.844, 6.41, 11.628], [5.581, 3.34, 15.201], [-0.012, 0.598, 19.389], [5.321, 2.895, 17.908]]}, "run_times": ["melt and quench of 2 cells with the learned potential PET-MAD, 64 runs (162 atoms): 2,010 to 5,324 s each on 4 vCPUs (AMD EPYC, Intel Xeon).", "r²SCAN relaxation, 127 runs (162 atoms): 122 to 1,111 s each on 16 vCPUs (AMD EPYC, Intel Xeon).", "HSE06 single point, 4 runs (162 atoms): 418 to 564 s each on 16 vCPUs (AMD EPYC)."]}